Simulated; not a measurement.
{"formula": "Ca3Ag2Sn", "space_group": "P-3m1", "property": "plasma frequency and Fermi velocity", "method": {"name": "r²SCAN", "program": "The DFT code and BoltzTraP2 26.3.1", "known_error": "In our tests on 28 metals, its plasma frequencies missed the measured ones by 13% in the median and were mostly too high, most of all in the magnets Fe and FeSn, at 1.7 and 2.6 times the measured."}, "notes": ["BoltzTraP2 interpolated the bands from 598 irreducible k-points. The sums over the Fermi surface are at 300 K, without spin–orbit coupling. The plasma frequency is Drude's, unscreened. All electrons are taken to have one mean free path λ, which isn't calculated. Correlations that make electrons heavier are left out."], "values": {"plasma_frequency_eV": 3.19, "rms_fermi_velocity_1e5_m_per_s": 5.86, "resistivity_times_mean_free_path_1e-16_ohm_m2": 31.0}, "structure": {"cell": {"a": 5.269, "c": 12.967}, "sites": [["Ca", "2c", 0, 0, 0.247], ["Ca", "2d", "1/3", "2/3", 0.0802], ["Ca", "2d", "1/3", "2/3", 0.5813], ["Ag", "1a", 0, 0, 0], ["Ag", "1b", 0, 0, 0.5], ["Ag", "2d", "1/3", "2/3", 0.8335], ["Sn", "2d", "1/3", "2/3", 0.3282]], "relaxed_in": "r²SCAN", "starting_structure": "a calculated one from the Alexandria database"}, "ground_state": {"method": "r²SCAN", "program": "dft", "energy_above_hull_meV_per_atom": 38, "magnetic_order": "none"}, "notes_on_the_results": {"notes": ["On their own k-mesh, these sums have 0.29 states per eV and atom at the Fermi level.", "The resistivity times λ is 30.5 × 10⁻¹⁶ Ω m² in the ab plane and 32.1 along c, with a harmonic mean of 31.0."]}, "run_times": {"this_property": ["r²SCAN single point with band energies (12 atoms, 144 k-points, bands at 31 k-points): 20 s on 4 vCPUs (AMD EPYC).", "r²SCAN single point with band energies, 6 runs (12 atoms, 144 k-points): from 13 s (bands at 91 k-points) to 48 s (bands at 320 k-points) on 16 vCPUs (AMD EPYC), summing to 3.4 min.", "BoltzTraP2, band interpolation and Boltzmann transport, 4 runs (12 atoms, 5 bands): from 3 s (31 irreducible k-points) to 6 s (598 irreducible k-points) on 4 vCPUs (AMD EPYC), summing to 16 s.", "Together these used 57 vCPU-minutes."]}}